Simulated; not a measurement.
{"formula": "SmDyNCl3", "space_group": "C2/m", "property": "Bader charges", "method": {"name": "r²SCAN+rVV10, with Bader's analysis of the density", "program": "our DFT code", "known_error": "In our tests on ten compounds of lanthanides with 4f in the core, our DFT code's charge on the lanthanide was 0.03 to 0.08 e higher than VASP's, and no other element's differed by more."}, "notes": ["A Bader charge is not an oxidation state: in a salt it's usually smaller, and in an alloy it also counts how the atoms share the space.", "Our own script averages the atoms' charges, and gives any maximum of the density on a bond between two like atoms of a non-metal or metalloid to those atoms.", "The remaining notes are on the crystal's structure and ground state.", "Sm and Dy are calculated as trivalent, with their 4f electrons held in the core, so those moments and levels are left out. Their PAW files are pslibrary's, regenerated with an added f projector that was set by agreement with VASP.", "Sm's empty 4f level may really lie below the conduction band, and narrow the gap.", "The gap in r²SCAN+rVV10 is usually too narrow, unless a real 4f level lies inside it."], "caution": "The crystal's structure or ground state is in some doubt; see the notes after the results.", "structure": {"cell": {"a": 15.382, "b": 3.878, "c": 10.402, "beta": 118.19}, "sites": [["Sm", "4i", 0.1364, 0, 0.2943], ["Dy", "4i", 0.4102, 0, 0.0484], ["N", "4i", 0.426, 0, 0.8457], ["Cl", "4i", 0.0578, 0, 0.7481], ["Cl", "4i", 0.2268, 0, 0.111], ["Cl", "4i", 0.3413, 0, 0.4831]], "relaxed_in": "r²SCAN+rVV10", "starting_structure": "a calculated one from the Open Quantum Materials Database"}, "values": {"mean_charges_e": {"Sm": 2.04, "Dy": 1.98, "N": -1.77, "Cl": -0.75}, "mean_basin_volumes_Å3": {"Sm": 17.0, "Dy": 15.0, "N": 17.0, "Cl": 29.0}}, "ground_state": {"method": "r²SCAN+rVV10", "program": "our DFT code", "energy_above_hull_meV_per_atom": 8, "magnetic_order_without_4f_moments": "none"}, "notes_on_the_results": {"notes": ["The remaining notes are on the crystal's structure and ground state.", "The crystal's strongest bonds, judged by their lengths, formed layers before its relaxation, and now form a three-dimensional network."]}, "run_times": {"this_property": ["Our DFT code, r²SCAN+rVV10 single point with Bader charges (12 atoms, 144 k-points): 17 s on 16 vCPUs (Intel Xeon)."]}}